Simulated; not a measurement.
{"formula": "MgMnGa4Se8", "space_group": "P-4", "property": "dielectric response", "method": {"name": "r²SCAN+rVV10 finite displacements for the vibrations and the Born charges, by forces and Berry phases, and HSE06 perturbation theory for the electronic permittivity, at 0 K, in its magnetic order and averaged over that order's domains", "program": "dft", "known_error": "In our tests of this method on magnetic insulators in which HSE06 gave a value, most of them with a U, the electronic permittivity was typically 5% from the measured one (12 crystals, whose mean errors reached 10%), and the static one typically 7% (15, many measured at room temperature, whose mean errors reached 21%)."}, "notes": ["The indices and the reflectance, at normal incidence, hold well below the gap and above the vibrations, and the polarisability is by Clausius and Mossotti's relation. A single permittivity is a mean over directions, and the single index and the reflectance follow from the mean electronic permittivity. The principal indices are listed lowest first, and the birefringence is their spread.", "Tensors have x along a and y in the plane of a and b, and a Born tensor is that of the atom at its site's listed position, with a row for each direction of the field. An element's sites are numbered in the structure's order.", "The listed frequencies are harmonic, at Γ and transverse, with each degenerate set given once. Stability away from Γ wasn't calculated.", "The static permittivity is for a cell that keeps its shape, so it leaves out any part from a piezoelectric strain.", "The remaining notes are on the crystal's structure and ground state.", "Without a U, the gap in r²SCAN+rVV10 of a compound with moments on an open d shell can be several times too narrow.", "r²SCAN+rVV10 can choose the wrong magnetic order, or give one to a crystal that really has none."], "caution": "Some of these results are doubtful; see the notes after them.", "values": {"static_permittivity": 8.8, "electronic_permittivity": 6.0, "ionic_permittivity": 2.8, "refractive_index": 2.45, "principal_refractive_indices": [2.436, 2.436, 2.478], "birefringence": 0.042, "reflectance_below_the_gap": 0.177, "electronic_polarisability_Å3_per_formula_unit": 51.9, "static_permittivity_tensor": [[8.56, 0, 0], [0, 8.56, 0], [0, 0, 9.29]], "electronic_permittivity_tensor": [[5.94, 0, 0], [0, 5.94, 0], [0, 0, 6.14]], "born_charges_e": [{"site": "Mg", "mean": 2.03, "tensor": [[2.13, -0.36, 0], [0.36, 2.13, 0], [0, 0, 1.82]]}, {"site": "Mn", "mean": 1.89, "tensor": [[2.05, -0.34, 0], [0.34, 2.05, 0], [0, 0, 1.57]]}, {"site": "Ga1", "mean": 2.64, "tensor": [[2.71, 0.55, 0], [-0.55, 2.71, 0], [0, 0, 2.51]]}, {"site": "Ga2", "mean": 2.6, "tensor": [[2.44, 0.65, 0], [-0.65, 2.44, 0], [0, 0, 2.93]]}, {"site": "Ga3", "mean": 2.59, "tensor": [[2.6, -0.34, 0], [0.42, 2.31, 0], [0, 0, 2.87]]}, {"site": "Se1", "mean": -1.78, "tensor": [[-1.92, -0.36, -0.42], [-0.42, -1.67, 0.43], [-0.43, 0.35, -1.74]]}, {"site": "Se2", "mean": -1.81, "tensor": [[-1.57, 0.31, 0.32], [0.25, -1.96, 0.54], [0.28, 0.55, -1.91]]}], "infrared_active_frequencies_cm-1": [62, 71, 78, 79, 86, 90, 100, 105, 121, 179, 212, 222, 226, 236, 238, 250, 253, 258, 262, 289, 307], "permittivity_that_each_adds": [0.0, 0.01, 0.01, 0.12, 0.03, 0.0, 0.06, 0.06, 0.23, 0.0, 0.19, 0.49, 0.01, 0.16, 0.57, 0.27, 0.16, 0.12, 0.01, 0.22, 0.08], "other_optical_frequencies_cm-1": [101, 132, 135, 181, 201, 204, 243], "highest_polar_longitudinal_frequency_cm-1": 317}, "structure": {"cell": {"a": 5.685, "c": 10.767}, "sites": [["Mg", "1a", 0, 0, 0], ["Mn", "1d", 0.5, 0.5, 0.5], ["Ga", "1b", 0, 0, 0.5], ["Ga", "1c", 0.5, 0.5, 0], ["Ga", "2g", 0, 0.5, 0.2508], ["Se", "4h", 0.2327, 0.2484, 0.634], ["Se", "4h", 0.2537, 0.73, 0.8636]], "relaxed_in": "r²SCAN+rVV10", "starting_structure": "a calculated one, made by putting other elements into a structure from the Materials Project or the Crystallography Open Database and relaxing it with the learned potential PET-OMat"}, "ground_state": {"method": "r²SCAN+rVV10", "program": "dft", "energy_above_hull_meV_per_atom": 0, "magnetic_order": "antiferromagnetic"}, "notes_on_the_results": {"notes": ["Those differ slightly, which adds to the error of any difference between the runs, and can by itself fail a check.", "Perturbation theory here doesn't take r²SCAN with spin, so the electronic permittivity is HSE06's, on the same structure. The field's k-mesh was a little too coarse. So HSE06's response is corrected by half of the change that PBEsol+U shows from that mesh to a converged one, since HSE06's electronic permittivity changed by about that share in our tests. Uncorrected, the mean electronic permittivity is 5.88.", "Of the 2.80 that the ions add to the mean permittivity, 0.57 comes from the vibration at 238 cm⁻¹ (kinetic energy 51% Se and 48% Ga), 0.49 from that at 222 cm⁻¹ (56% Se and 40% Ga) and 0.27 from that at 250 cm⁻¹ (63% Ga and 36% Se). The lowest vibration that adds 0.1 or more is at 79 cm⁻¹ (72% Se and 18% Ga), and adds 0.12. The polar vibrations' mean frequency, weighted by what each adds and taken over inverse squares, is 176 cm⁻¹.", "The lowest optical vibration's kinetic energy is 58% Se, 28% Ga and 11% Mn, and the highest one's 66% Mg, 21% Se and 12% Ga.", "For comparison, the crystal was relaxed again and calculated wholly in PBEsol, with a U of 3.9 eV on Mn, without dispersion forces. Its volume there is 0.1% smaller. Its gap on the k-mesh is then 1.80 eV. That gives a mean electronic permittivity of 7.10 and a static one of 9.99, with the lowest vibration at 58 cm⁻¹. That relaxation, and any run in PBEsol with phonons or Berry phases, count in this record's times, but not in its values."]}, "run_times": {"this_property": ["r²SCAN+rVV10 finite-difference Γ-point phonons with their ground state (28 atoms, 24 k-points, spin-polarised): 22 min on 16 vCPUs (AMD EPYC).", "r²SCAN+rVV10 single point with Berry-phase polarisation, 43 runs (28 atoms, 45 k-points, spin-polarised): 32 to 93 s each on 16 vCPUs, summing to 51 min.", "HSE06 single point (28 atoms, 9 k-points, spin-polarised): 96 s on 16 vCPUs (AMD EPYC).", "HSE06 DFPT permittivity and Born charges with their ground state (28 atoms, 9 k-points, spin-polarised): 57 min on 32 vCPUs (AMD EPYC).", "PBEsol+U single point (28 atoms, 16 k-points, spin-polarised): 33 s on 4 vCPUs (AMD EPYC).", "PBEsol+U single point, 2 runs (28 atoms, 64 k-points, spin-polarised): 36 to 37 s each on 16 vCPUs (AMD EPYC).", "PBEsol+U single point with band energies, 8 runs (28 atoms, 64 k-points, spin-polarised): from 43 s (bands at 16 k-points) to 89 s (bands at 47 k-points) on 16 vCPUs, summing to 7.8 min.", "PBEsol+U DFPT permittivity and Born charges with their ground state (28 atoms, 9 k-points, spin-polarised): 7.7 min on 16 vCPUs (AMD EPYC).", "PBEsol+U DFPT permittivity and Born charges with their ground state (28 atoms, 24 k-points, further k-points of its own for the field's response, spin-polarised): 4.2 min on 16 vCPUs (AMD EPYC).", "PBEsol+U relaxation (28 atoms, 16 k-points, spin-polarised, 5 steps): 22 s on 16 vCPUs (AMD EPYC).", "PBEsol+U DFPT Γ-point phonons, permittivity and Born charges with their ground state (28 atoms, 24 k-points, further k-points of its own for the field's response, spin-polarised): 7.8 min on 16 vCPUs (AMD EPYC).", "Together these used 58 vCPU-hours."]}}